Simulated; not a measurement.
{"formula": "La2AgAu", "space_group": "P2_1/m", "property": "orbital make-up of the electronic states", "method": {"name": "r²SCAN, with Löwdin's projections of the states", "program": "our DFT code", "known_error": "In our tests on 61 crystals, our DFT code and VASP agreed within 0.05 eV on a centre and 1 point on a share nine times in ten, but another choice of orbitals often changes a share by 10 to 60% of itself, and typically moves a centre by 0.1 eV, or by 0.3 for an early metal's d and 0.7 for a metal's p."}, "notes": ["Our DFT code projects the states on free atoms' orbitals, made orthogonal by Löwdin's method, and our own script averages over energy, so counts and shares are approximate.", "A shell's centre is the mean energy of the middle 80% of its filled states, over all its element's atoms, and its marks are the means around their 10% and 90% points. Its count includes its share of the bonds, so a formally empty shell has one too.", "Energies are from the Fermi level, and states are counted down to −12 eV, or −17 for La 5d. A shell may have gaps between its marks, so its centre is a mean and needn't be a level. Weight in a distant band can pull a mark far out, and the centre too.", "Densities of states are of both spins, and are converged to about 5%, except beside narrow peaks and in dips. Those at the Fermi level are averaged over about 0.1 eV, so beside a steep edge they take in its tail.", "The rest of the states lies in shells that aren't named, such as most elements' outer s, or in no orbital, as between the atoms. Most metals' empty p shells aren't projected on, so their neighbours' counts and shares take in part of that weight.", "The d shell of La is wide enough to take in part of the neighbours' states, so its weight in the filled states and at the Fermi level can be too high.", "The f shell of La is empty in the free atom, so its count is mixed in from other states, and its weight in the filled states and at the Fermi level depends much on the projection.", "These states are calculated without spin–orbit coupling, which would split Au 5d."], "caution": "The crystal's structure or ground state is in some doubt; see the notes after the results.", "structure": {"cell": {"a": 5.978, "b": 4.915, "c": 7.672, "beta": 89.99}, "sites": [["La", "2e", 0.1364, 0.25, 0.3068], ["La", "2e", 0.3527, 0.25, 0.8243], ["Ag", "2e", 0.6321, 0.25, 0.4654], ["Au", "2e", 0.8458, 0.25, 0.9563]], "relaxed_in": "r²SCAN", "starting_structure": "a calculated one from the Open Quantum Materials Database"}, "values": {"filled_shells": {"La 5d": {"electrons_per_atom": 2.2, "centre_eV": -1.89, "lower_mark_eV": -5.4, "upper_mark_eV": -0.2}, "La 4f": {"electrons_per_atom": 0.1, "centre_eV": -2.01, "lower_mark_eV": -5.4, "upper_mark_eV": -0.1}, "Ag 4d": {"electrons_per_atom": 9.7, "centre_eV": -5.24, "lower_mark_eV": -5.7, "upper_mark_eV": -4.7}, "Au 5d": {"electrons_per_atom": 9.5, "centre_eV": -5.07, "lower_mark_eV": -5.7, "upper_mark_eV": -4.4}}, "states_at_the_fermi_level_per_eV_per_atom": 0.68, "mean_states_per_eV_per_atom_in_ranges_from_the_fermi_level": {"−1.5 to 0 eV": 0.65, "−0.3 to 0 eV": 0.84, "0 to 0.3 eV": 0.8, "0 to 1.5 eV": 1.29}, "shares_at_the_fermi_level_percent": {"La 5d": 68, "La 4f": 8, "Au 5d": 2, "Ag 4d": 1, "the rest": 21}, "states_at_the_fermi_level_per_eV_per_atom_of_its_element": {"La 5d": 0.93, "La 4f": 0.11, "Ag 4d": 0.032, "Au 5d": 0.052}}, "ground_state": {"method": "r²SCAN", "program": "our DFT code", "energy_above_hull_meV_per_atom": 0, "magnetic_order": "none"}, "notes_on_the_results": {"notes": ["Within 1.5 eV of the Fermi level the density of states, per eV and atom and averaged over about 0.1 eV, is highest (1.68) at +0.70 eV. Within 1.5 eV of the Fermi level it is lowest (0.19) at the lower end of that range.", "The remaining notes are on the crystal's structure and ground state.", "Learned potentials relaxed some other structures of this formula and put them higher, and DFT didn't calculate them, so one may still be lower."]}, "run_times": {"this_property": ["Our DFT code, r²SCAN single point with density of states (8 atoms, 210 k-points, 1,386-point k-mesh for the density of states): 42 s on 16 vCPUs (AMD EPYC)."]}}